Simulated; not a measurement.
{"formula": "Ca2MgAu3Zn4", "space_group": "P-4m2", "property": "Mössbauer parameters", "of": {"nucleus": "197Au"}, "method": {"name": "r²SCAN", "program": "dft", "known_error": "Those of linear gold(I) were 11 to 38% too small, and those of square-planar gold(III) up to 1.9 mm/s off, most of all where the measured one is near zero."}, "notes": ["Spin–orbit coupling is left out, which can move the gradients at and beside Au. In our tests it moved some heavy elements' by next to nothing, and Bi's in Bi₂Se₃ by over half.", "The line was fitted to shifts from −1.47 to +2.45 mm/s, so one outside that range may be further off."], "caution": "Some of these results are doubtful; see the notes after them.", "values": {"sites": {"Au1": {"isomer_shift_mm_per_s": null, "quadrupole_splitting_mm_per_s": -0.87, "Vzz_1e21_V_per_m2": -8.18, "asymmetry": 0, "Vzz_axis": "along c"}, "Au2": {"isomer_shift_mm_per_s": null, "quadrupole_splitting_mm_per_s": -1.55, "Vzz_1e21_V_per_m2": -14.6, "asymmetry": 0.02, "Vzz_axis": "along c (towards a neighbouring Zn)"}}}, "structure": {"cell": {"a": 4.103, "c": 11.865}, "sites": [["Ca", "2g", 0, 0.5, 0.2605], ["Mg", "1a", 0, 0, 0], ["Au", "1b", 0.5, 0.5, 0], ["Au", "2g", 0, 0.5, 0.6391], ["Zn", "1c", 0.5, 0.5, 0.5], ["Zn", "1d", 0, 0, 0.5], ["Zn", "2g", 0, 0.5, 0.853]], "relaxed_in": "r²SCAN", "starting_structure": "a calculated one from the Alexandria database"}, "ground_state": {"method": "r²SCAN", "program": "dft", "energy_above_hull_meV_per_atom": 52, "magnetic_order": "none"}, "notes_on_the_results": {"notes": ["The parameters are for atoms at rest. Velocities are for the γ ray of 77.3 keV. The splitting has the sign of eQVzz, for the ground level's tabulated quadrupole moment Q of +547 mb (Stone, IAEA, INDC(NDS)-0833, 2021). A site's number counts its element's sites in the structure's order.", "At Au1 the isomer shift comes out as +4.42 mm/s.", "At Au1, a coarser mesh of k-points changes the quadrupole splitting by 0.05 mm/s.", "At Au2 the isomer shift comes out as +5.60 mm/s.", "By Löwdin's projections in the DFT code, Au1's d orbitals hold 9.79 electrons, and dxy + dx²−y² − (dxz + dyz)/2 − dz² is +0.02, with z along the axis of Vzz; Au2's d orbitals hold 9.74 electrons, and dxy + dx²−y² − (dxz + dyz)/2 − dz² is +0.01, with z along the axis of Vzz. These counts move charge from anions to cations, so they compare only between sites with like neighbours, and to about 0.03 electron. A positive imbalance makes Vzz more positive, but uneven p orbitals, which aren't counted, often outweigh it.", "The isomer shift is against a source in Pt, from the density at the nucleus by a straight line that is fitted to the measured shifts of 12 sites. It misses those by nearly a fifth of their range, so the shift isn't given as a value."]}, "run_times": {"this_property": ["r²SCAN single point with electric field gradients (10 atoms, 1,960 k-points): 87 s on 4 vCPUs (Intel Xeon).", "r²SCAN single point with electric field gradients on a coarser k-mesh as a check (10 atoms, 968 k-points): 67 s on 4 vCPUs (Intel Xeon).", "r²SCAN single point (10 atoms, 432 k-points): 41 s on 4 vCPUs (AMD EPYC).", "Together these used 13 vCPU-minutes."]}}